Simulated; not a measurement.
{"formula": "CaMn2(P2O7)2", "space_group": "P1", "property": "electric field gradients and quadrupole couplings", "method": {"name": "r²SCAN+U (U = 1.7 eV on Mn)", "program": "dft", "known_error": "In our tests on 74 crystals, none a known magnet or with a U, 83 quadrupole couplings lay typically 10% from the measured ones, but small ones can be far off, and in four salts with nearly degenerate d orbitals Fe's Mössbauer splittings were mostly 1.6 to 3 times too large."}, "notes": ["The gradients are for atoms at rest. Vzz is the tensor's principal value of largest size. A coupling is the size of eQVzz/h, for the isotope's tabulated quadrupole moment Q (Stone, IAEA, INDC(NDS)-0833, 2021). A site's number counts its element's sites in the structure's order.", "The gradients are those of the magnetic state, whose order, uneven filling of the orbitals or slight distortion can give a site a gradient or an asymmetry that the structure's symmetry forbids. Where it makes a site's atoms differ, the largest is given. An NQR line leaves out the hyperfine field of that order, which would split it.", "The remaining notes are on the crystal's structure and ground state.", "In our tests on oxides, the gap in r²SCAN with a U missed measured ones by 0.5 eV on average, and was about as often too wide as too narrow.", "r²SCAN+U can choose the wrong magnetic order, or give one to a crystal that really has none."], "caution": "Some of these results are doubtful; see the notes after them.", "values": {"sites": {"Ca": {"Vzz_1e21_V_per_m2": -3.85, "asymmetry": 0.33, "isotope": "43Ca", "quadrupole_coupling_size_MHz": 3.8, "highest_NQR_line_MHz": 0.805}, "Mn1": {"Vzz_1e21_V_per_m2": 1.36, "asymmetry": 0.13, "Vzz_axis": "at 81° to its shortest bond (to O)", "isotope": "55Mn", "quadrupole_coupling_size_MHz": 10.8, "highest_NQR_line_MHz": 3.23}, "Mn2": {"Vzz_1e21_V_per_m2": -4.97, "asymmetry": 0.4, "Vzz_axis": "at 84° to its shortest bond (to O)", "isotope": "55Mn", "quadrupole_coupling_size_MHz": 39.7, "highest_NQR_line_MHz": 11.6}, "P1": {"Vzz_1e21_V_per_m2": 5.85, "asymmetry": 0.67}, "P2": {"Vzz_1e21_V_per_m2": 4.34, "asymmetry": 0.18}, "P3": {"Vzz_1e21_V_per_m2": -3.61, "asymmetry": 0.58}, "P4": {"Vzz_1e21_V_per_m2": -7.87, "asymmetry": 0.63}, "O1": {"Vzz_1e21_V_per_m2": 9.72, "asymmetry": 0.88, "isotope": "17O", "quadrupole_coupling_size_MHz": 6.02, "highest_NQR_line_MHz": 1.62}, "O2": {"Vzz_1e21_V_per_m2": 6.92, "asymmetry": 0.26, "isotope": "17O", "quadrupole_coupling_size_MHz": 4.28, "highest_NQR_line_MHz": 1.27}, "O3": {"Vzz_1e21_V_per_m2": 11.1, "asymmetry": 0.58, "isotope": "17O", "quadrupole_coupling_size_MHz": 6.88, "highest_NQR_line_MHz": 1.95}, "O4": {"Vzz_1e21_V_per_m2": 12.1, "asymmetry": 0.01, "isotope": "17O", "quadrupole_coupling_size_MHz": 7.46, "highest_NQR_line_MHz": 2.24}, "O5": {"Vzz_1e21_V_per_m2": 8.44, "asymmetry": 0.16, "isotope": "17O", "quadrupole_coupling_size_MHz": 5.22, "highest_NQR_line_MHz": 1.56}, "O6": {"Vzz_1e21_V_per_m2": 8.67, "asymmetry": 0.47, "isotope": "17O", "quadrupole_coupling_size_MHz": 5.37, "highest_NQR_line_MHz": 1.55}, "O7": {"Vzz_1e21_V_per_m2": 8.76, "asymmetry": 0.42, "isotope": "17O", "quadrupole_coupling_size_MHz": 5.42, "highest_NQR_line_MHz": 1.58}, "O8": {"Vzz_1e21_V_per_m2": 13.7, "asymmetry": 0.47, "isotope": "17O", "quadrupole_coupling_size_MHz": 8.48, "highest_NQR_line_MHz": 2.45}, "O9": {"Vzz_1e21_V_per_m2": 10.5, "asymmetry": 0.59, "isotope": "17O", "quadrupole_coupling_size_MHz": 6.53, "highest_NQR_line_MHz": 1.85}, "O10": {"Vzz_1e21_V_per_m2": 11.6, "asymmetry": 0.26, "isotope": "17O", "quadrupole_coupling_size_MHz": 7.17, "highest_NQR_line_MHz": 2.12}, "O11": {"Vzz_1e21_V_per_m2": 10.1, "asymmetry": 0.54, "isotope": "17O", "quadrupole_coupling_size_MHz": 6.27, "highest_NQR_line_MHz": 1.79}, "O12": {"Vzz_1e21_V_per_m2": 11.2, "asymmetry": 0.25, "isotope": "17O", "quadrupole_coupling_size_MHz": 6.91, "highest_NQR_line_MHz": 2.05}, "O13": {"Vzz_1e21_V_per_m2": 13.6, "asymmetry": 0.36, "isotope": "17O", "quadrupole_coupling_size_MHz": 8.42, "highest_NQR_line_MHz": 2.46}, "O14": {"Vzz_1e21_V_per_m2": 9.51, "asymmetry": 0.34, "isotope": "17O", "quadrupole_coupling_size_MHz": 5.89, "highest_NQR_line_MHz": 1.73}}}, "structure": {"cell": {"a": 5.027, "b": 6.824, "c": 8.61, "alpha": 101.14, "beta": 103.92, "gamma": 105.01}, "sites": [["Ca", "1a", -0.0138, -0.0088, -0.0262], ["Mn", "1a", 0.3555, 0.6401, 0.8815], ["Mn", "1a", 0.9422, 0.1808, 0.607], ["P", "1a", 0.4122, 0.2599, 0.3917], ["P", "1a", 0.5339, 0.1966, 0.8733], ["P", "1a", 0.7941, 0.6548, 0.6303], ["P", "1a", 0.9198, 0.6081, 0.1222], ["O", "1a", 0.023, 0.5441, 0.6818], ["O", "1a", 0.0591, 0.6481, 0.2993], ["O", "1a", 0.1161, 0.683, 0.0162], ["O", "1a", 0.228, 0.2103, 0.5034], ["O", "1a", 0.2544, 0.2142, 0.2125], ["O", "1a", 0.2792, 0.2831, 0.8303], ["O", "1a", 0.4435, 0.9946, 0.9237], ["O", "1a", 0.5803, 0.5116, 0.4573], ["O", "1a", 0.6495, 0.1546, 0.4177], ["O", "1a", 0.6294, 0.6651, 0.7592], ["O", "1a", 0.6786, 0.7111, 0.076], ["O", "1a", 0.6953, 0.1694, 0.7487], ["O", "1a", 0.7646, 0.3567, 0.0387], ["O", "1a", 0.9321, 0.8744, 0.6257]], "relaxed_in": "r²SCAN+U (U = 1.7 eV on Mn)", "starting_structure": "a calculated one from the Materials Project"}, "ground_state": {"method": "r²SCAN+U", "program": "dft", "energy_above_hull_meV_per_atom": 86, "magnetic_order": "antiferromagnetic"}, "notes_on_the_results": {"notes": ["By Löwdin's projections, Mn1's d orbitals hold 4.96 electrons, and dxy + dx²−y² − (dxz + dyz)/2 − dz² is +0.14, with z along the axis of Vzz; Mn2's d orbitals hold 4.93 electrons, and dxy + dx²−y² − (dxz + dyz)/2 − dz² is −0.45, with z along the axis of Vzz. These counts move charge from anions to cations, so they compare only between sites with like neighbours, and to about 0.03 electron. A positive imbalance makes Vzz more positive, but uneven p orbitals, which aren't counted, often outweigh it.", "Where the asymmetry is near 1, Vzz's sign and axis say little.", "The remaining notes are on the crystal's structure and ground state.", "Another structure of this formula, one from the Materials Project in space group P1 too but with its atoms arranged differently, lies 58 meV per atom below the crystal.", "The electrons with a U may settle in several states, and this is the lowest that a search found in this cell."]}, "run_times": {"this_property": ["r²SCAN+U single point with electric field gradients (42 atoms, 84 k-points, spin-polarised): 2.2 min on 16 vCPUs (AMD EPYC).", "r²SCAN+U single point (42 atoms, 84 k-points, spin-polarised): 2.6 min on 16 vCPUs (AMD EPYC).", "Together these used 77 vCPU-minutes."]}}